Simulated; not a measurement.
{"material": "amorphous Mg₀.₆Zr₀.₄O₁.₄ on monolayer MoS₂", "family": "amorphous insulators on monolayer channels", "design": {"channel": "MoS2", "host": "Mg", "guest": "Zr", "share": 0.4, "nitrogen": 0}, "what": "one periodic stack of amorphous Mg₀.₆Zr₀.₄O₁.₄ and monolayer MoS₂, with two interfaces", "formula": "Mg31Mo12Zr21H8O77S24", "method": "A stack is periodic, with one perfect trigonal prismatic sheet of 12 formula units between the two faces of a film of the insulator. The film was melted and quenched alone by the learned potential PET-MAD, with every mass set to 25 u, and four hydrogens on each face, which extra anions balance (two H₂O in an oxide). Restraints kept it within 21 Å, the anions apart, and each hydrogen on an anion near its face. That potential, with D3's dispersion, laid the sheet on the film and set the stack's height. Then r²SCAN+rVV10 relaxed its atoms for up to about eight steps at Γ, and r²SCAN at one other k-point lined up the sheet and the film's middle by the potentials at their atoms. The insulator's edges are medians over 6 cells of the glass alone, which PET-MAD quenched and r²SCAN relaxed. They are from PBE0 with 1/ε∞ of exact exchange, in one snapshot of PET-MAD's zero-point and 300 K vibrations. The sheet is cut from the 2H crystal, as r²SCAN+rVV10 relaxes that. Its edges are the free sheet's in HSE06, each moved as spin–orbit coupling moves r²SCAN's. The code is our DFT code, but for the crystal, the spin–orbit shifts and the glass's ε∞, which are VASP's.", "check_against_measurements": {"summary": "This method failed its check, against 20 barriers for holes by photoemission on MoS₂ and WS₂ of one or more layers. A change of insulator was 1.31 eV off (root mean square), where 0.5 was allowed and predicting no change gives 1.28. The values were 1.0 eV off, and the worst, one each of TiO₂ and ZnO, 2.5 eV. Three changes of channel on silica were 0.95 eV off, against 0.57. Six conduction edges by internal photoemission were from 0.4 eV too low to 1.4 eV too high. These figures are from before hydrogen was tethered to the anions in the melt. The channel's gap, which the barrier for electrons subtracts, is unchecked, as are the density, the permittivity and the bonds.", "properties": {}}, "caveats": ["The barriers rest on the dipoles of the film's faces, which the potential and the assumed amount of hydrogen set, and the standard errors leave that out. The potential feels no long-range field, and nothing keeps a film unpolarised. So a stack's barriers are for the film's middle, between faces whose own can differ by 2 eV. An insulator that is grown on a sheet may meet it quite differently, and its screening of the sheet's gap isn't included.", "A stack has a gap if r²SCAN gives it over 0.3 eV at its one k-point. The others are averaged in, and the mean is unsound if they are the majority.", "By our own rule, a cell is partly crystallised if its cations' strongest Bragg peak is over half a perfect crystal's. Glassy ones have 0.15 to 0.4 of it, and some lie between.", "The hybrid's gaps of these glasses can miss those of real films by about 2 eV either way. Silica's is 9.9 eV against a measured 8.9 (Afanas'ev and Stesmans, 2000).", "The quick quench leaves defects in some films, such as molecules of water, or silicon with under four anions."], "this_stack": {"electron_barrier_ev": 2.528, "hole_barrier_ev": 1.401, "r2scan_gap_at_one_k_point_ev": 2.021}, "mean_of_all_stacks": {"electron_barrier_ev": 2.899, "hole_barrier_ev": 1.03, "percent_with_a_gap": 100.0}, "partly_crystallised": false, "strongest_bragg_peak_of_the_cations": 0.349, "closest_pair_across_without_hydrogen": {"atoms": "S–Mg", "angstrom": 2.75}, "hydrogens_on_no_anion": 0, "quench_ps": 15.0, "structure_from_learned_potential": {"lattice_angstrom": [[11.0, 0.0, 0.0], [-5.5, 9.526, 0.0], [0.0, 0.0, 24.262]], "sites_fractional": [["Mo", 0.1666, 0.692, 0.0648], ["S", 0.8342, 0.3593, 0.0011], ["S", 0.8342, 0.36, 0.1288], ["Mo", 0.3356, 0.0255, 0.065], ["S", 0.9997, 0.6921, 0.001], ["S", 0.0005, 0.6918, 0.1292], ["Mo", 0.1665, 0.1925, 0.0653], ["S", 0.8335, 0.8585, 0.0014], ["S", 0.8338, 0.8579, 0.1293], ["Mo", 0.3334, 0.5276, 0.0647], ["S", 0.0003, 0.1918, 0.0013], ["S", 0.0011, 0.1933, 0.1298], ["Mo", 0.5001, 0.8586, 0.0655], ["S", 0.1667, 0.5252, 0.0007], ["S", 0.1668, 0.5262, 0.129], ["Mo", 0.502, 0.359, 0.0653], ["S", 0.1673, 0.0253, 0.0017], ["S", 0.1669, 0.0236, 0.1277], ["Mo", 0.6667, 0.6913, 0.0654], ["S", 0.3343, 0.3594, 0.0013], ["S", 0.3351, 0.3633, 0.128], ["Mo", 0.8349, 0.0259, 0.0659], ["S", 0.5004, 0.6919, 0.0012], ["S", 0.4998, 0.6925, 0.1293], ["Mo", 0.6673, 0.1935, 0.0654], ["S", 0.3346, 0.8589, 0.0009], ["S", 0.3335, 0.8588, 0.1294], ["Mo", 0.8342, 0.5259, 0.065], ["S", 0.5012, 0.1925, 0.001], ["S", 0.5007, 0.1925, 0.1295], ["Mo", 0.9993, 0.8568, 0.065], ["S", 0.6674, 0.5255, 0.001], ["S", 0.6679, 0.5254, 0.1295], ["Mo", 0.0005, 0.3589, 0.0651], ["S", 0.6685, 0.027, 0.0026], ["S", 0.6673, 0.0265, 0.1295], ["O", 0.8982, 0.9092, 0.3887], ["Mg", 0.3949, 0.1711, 0.7052], ["Zr", 0.3531, 0.1791, 0.3094], ["Zr", 0.475, 0.9483, 0.7272], ["O", 0.8804, 0.4442, 0.3594], ["O", 0.2363, 0.2812, 0.6781], ["O", 0.8396, 0.698, 0.4632], ["Mg", 0.8037, 0.5772, 0.6515], ["O", 0.2742, 0.2038, 0.2335], ["O", 0.1198, 0.6677, 0.886], ["O", 0.6634, 0.1324, 0.3475], ["Mg", 0.6227, 0.6982, 0.659], ["Zr", 0.4883, 0.9542, 0.3345], ["O", 0.1754, 0.7833, 0.5689], ["Mg", 0.9594, 0.9503, 0.7344], ["O", 0.1091, 0.1491, 0.443], ["O", 0.153, 0.0298, 0.5551], ["Mg", 0.5801, 0.0275, 0.4689], ["O", 0.0467, 0.6099, 0.4611], ["O", 0.1205, 0.3072, 0.5295], ["O", 0.5631, 0.5406, 0.6037], ["Zr", 0.1069, 0.4823, 0.5018], ["O", 0.3776, 0.2673, 0.7703], ["Mg", 0.5626, 0.4897, 0.3259], ["Mg", 0.4506, 0.4727, 0.7677], ["O", 0.3004, 0.6375, 0.4667], ["O", 0.8754, 0.6181, 0.8427], ["Zr", 0.8522, 0.6143, 0.3817], ["O", 0.3436, 0.3604, 0.3264], ["O", 0.8307, 0.9391, 0.2637], ["O", 0.476, 0.9254, 0.5372], ["O", 0.8693, 0.325, 0.2579], ["Mg", 0.1983, 0.1339, 0.6253], ["Mg", 0.431, 0.73, 0.5263], ["Mg", 0.0167, 0.7404, 0.5116], ["O", 0.0468, 0.6148, 0.2694], ["O", 0.521, 0.6306, 0.3698], ["O", 0.1998, 0.9897, 0.8652], ["O", 0.5799, 0.9949, 0.6553], ["O", 0.887, 0.9441, 0.5227], ["Zr", 0.9135, 0.9027, 0.6066], ["Mg", 0.4315, 0.5701, 0.4381], ["Zr", 0.3183, 0.9883, 0.5561], ["O", 0.9706, 0.1129, 0.61], ["O", 0.7694, 0.6502, 0.3185], ["O", 0.0757, 0.9593, 0.6663], ["Zr", 0.0987, 0.9752, 0.4041], ["Zr", 0.5267, 0.2942, 0.4408], ["O", 0.6498, 0.432, 0.5145], ["Mg", 0.1946, 0.2585, 0.7596], ["O", 0.4317, 0.7732, 0.7754], ["Zr", 0.9117, 0.1412, 0.523], ["O", 0.6086, 0.8669, 0.89], ["O", 0.3431, 0.986, 0.2923], ["Zr", 0.8046, 0.6744, 0.7801], ["O", 0.8531, 0.3418, 0.8007], ["Mg", 0.7746, 0.8656, 0.452], ["O", 0.2651, 0.4468, 0.7857], ["O", 0.283, 0.7386, 0.3391], ["O", 0.5796, 0.1871, 0.7192], ["Mg", 0.1699, 0.7993, 0.2968], ["Zr", 0.3374, 0.4637, 0.6299], ["O", 0.6479, 0.4598, 0.3961], ["Zr", 0.2463, 0.2245, 0.5061], ["O", 0.3877, 0.1175, 0.625], ["O", 0.3904, 0.3841, 0.461], ["Mg", 0.9777, 0.5113, 0.8427], ["O", 0.6992, 0.3757, 0.6158], ["O", 0.697, 0.8325, 0.6003], ["Zr", 0.3765, 0.6124, 0.3171], ["O", 0.5833, 0.7074, 0.4904], ["O", 0.2003, 0.4833, 0.3753], ["Mg", 0.0718, 0.7935, 0.845], ["O", 0.6022, 0.6295, 0.8021], ["Mg", 0.5191, 0.3303, 0.5795], ["O", 0.5022, 0.5769, 0.261], ["Mg", 0.9331, 0.0448, 0.3269], ["O", 0.7493, 0.493, 0.7346], ["Mg", 0.667, 0.3172, 0.7843], ["O", 0.2941, 0.5867, 0.5764], ["Mg", 0.3304, 0.4002, 0.241], ["O", 0.7594, 0.1649, 0.5686], ["O", 0.9949, 0.4876, 0.5655], ["O", 0.808, 0.7568, 0.6857], ["O", 0.2066, 0.4719, 0.2642], ["O", 0.763, 0.0412, 0.4585], ["O", 0.1906, 0.8964, 0.4665], ["O", 0.0953, 0.5908, 0.7741], ["O", 0.1625, 0.4738, 0.6702], ["O", 0.3321, 0.3124, 0.5812], ["O", 0.439, 0.9095, 0.4161], ["O", 0.1321, 0.0832, 0.3345], ["O", 0.6578, 0.0091, 0.7718], ["O", 0.8168, 0.8762, 0.7936], ["Mg", 0.3519, 0.1073, 0.8168], ["Zr", 0.6262, 0.8293, 0.8138], ["Mg", 0.0299, 0.2515, 0.6717], ["O", 0.9987, 0.1465, 0.7434], ["Mg", 0.8177, 0.2233, 0.4059], ["Mg", 0.7213, 0.3087, 0.3079], ["Zr", 0.0426, 0.4319, 0.3138], ["O", 0.9963, 0.6245, 0.6718], ["O", 0.8729, 0.7034, 0.5762], ["O", 0.6606, 0.2274, 0.4581], ["Mg", 0.1746, 0.2867, 0.3752], ["O", 0.5372, 0.8261, 0.2982], ["Mg", 0.136, 0.8299, 0.7096], ["O", 0.2872, 0.7697, 0.6834], ["Mg", 0.6341, 0.9619, 0.5858], ["Mg", 0.7833, 0.345, 0.5248], ["O", 0.5417, 0.2022, 0.843], ["Mg", 0.8459, 0.1763, 0.768], ["Mg", 0.9267, 0.471, 0.7309], ["O", 0.8736, 0.2854, 0.6917], ["O", 0.3203, 0.9902, 0.7473], ["O", 0.0186, 0.8243, 0.7702], ["Zr", 0.2279, 0.7544, 0.4202], ["Zr", 0.6982, 0.2141, 0.6509], ["O", 0.5535, 0.3132, 0.2946], ["Zr", 0.1413, 0.6277, 0.6224], ["O", 0.0767, 0.7848, 0.3697], ["O", 0.9278, 0.3162, 0.4752], ["O", 0.4462, 0.5798, 0.6967], ["Zr", 0.6933, 0.6272, 0.5296], ["Mg", 0.6754, 0.7548, 0.2846], ["O", 0.3639, 0.1454, 0.3944], ["O", 0.9749, 0.2346, 0.3492], ["O", 0.4137, 0.1743, 0.5132], ["Zr", 0.2618, 0.5981, 0.7439], ["H", 0.2478, 0.1418, 0.2024], ["H", 0.9795, 0.5818, 0.2401], ["H", 0.8797, 0.9489, 0.2297], ["H", 0.858, 0.2526, 0.2329], ["H", 0.6422, 0.9188, 0.9237], ["H", 0.2126, 0.6886, 0.8957], ["H", 0.5809, 0.17, 0.8707], ["H", 0.2093, 0.0127, 0.9037]]}, "structure_after_r2scan": {"lattice_angstrom": [[11.0, 0.0, 0.0], [-5.5, 9.526, 0.0], [0.0, 0.0, 24.262]], "sites_fractional": [["Mo", 0.1314, 0.7036, 0.0649], ["S", 0.7993, 0.3708, 0.0003], ["S", 0.7981, 0.3714, 0.1293], ["Mo", 0.2994, 0.0374, 0.065], ["S", 0.9654, 0.7034, 0.9999], ["S", 0.9642, 0.703, 0.1291], ["Mo", 0.1312, 0.2041, 0.0652], ["S", 0.7978, 0.8697, 0.0004], ["S", 0.7977, 0.8691, 0.1289], ["Mo", 0.2981, 0.5388, 0.0654], ["S", 0.9653, 0.2042, 0.0008], ["S", 0.9648, 0.2037, 0.1299], ["Mo", 0.4649, 0.8702, 0.0652], ["S", 0.1315, 0.5368, 0.001], ["S", 0.1311, 0.5379, 0.13], ["Mo", 0.4659, 0.3704, 0.065], ["S", 0.1318, 0.0376, 0.0008], ["S", 0.1295, 0.0344, 0.1281], ["Mo", 0.6307, 0.7031, 0.0648], ["S", 0.2983, 0.3713, 0.0011], ["S", 0.2993, 0.373, 0.1286], ["Mo", 0.7989, 0.0371, 0.0651], ["S", 0.4638, 0.7034, 0.0007], ["S", 0.4653, 0.7046, 0.1299], ["Mo", 0.6321, 0.2046, 0.0648], ["S", 0.2986, 0.8702, 0.0006], ["S", 0.2982, 0.8703, 0.1296], ["Mo", 0.7983, 0.5373, 0.0644], ["S", 0.4652, 0.204, 0.0003], ["S", 0.4663, 0.2039, 0.1294], ["Mo", 0.9638, 0.8687, 0.0644], ["S", 0.6311, 0.537, 0.0001], ["S", 0.6324, 0.5372, 0.1293], ["Mo", 0.9652, 0.3707, 0.0654], ["S", 0.632, 0.0377, 0.0012], ["S", 0.6322, 0.0377, 0.1295], ["O", 0.9133, 0.9013, 0.3883], ["Mg", 0.4037, 0.1685, 0.7053], ["Zr", 0.3627, 0.1774, 0.3074], ["Zr", 0.4837, 0.9444, 0.7276], ["O", 0.8961, 0.4572, 0.3559], ["O", 0.2536, 0.278, 0.6792], ["O", 0.8465, 0.6939, 0.4633], ["Mg", 0.8143, 0.5724, 0.6511], ["O", 0.2918, 0.206, 0.2284], ["O", 0.1273, 0.6665, 0.8874], ["O", 0.6702, 0.1333, 0.3482], ["Mg", 0.6352, 0.696, 0.6605], ["Zr", 0.4962, 0.9535, 0.3344], ["O", 0.1862, 0.7787, 0.5689], ["Mg", 0.9714, 0.9488, 0.7346], ["O", 0.1218, 0.1443, 0.4409], ["O", 0.1632, 0.0251, 0.5547], ["Mg", 0.5895, 0.0209, 0.4686], ["O", 0.0574, 0.607, 0.4618], ["O", 0.1304, 0.3022, 0.5277], ["O", 0.5757, 0.5368, 0.6055], ["Zr", 0.1151, 0.4773, 0.5015], ["O", 0.3905, 0.2651, 0.7721], ["Mg", 0.5708, 0.488, 0.3249], ["Mg", 0.4624, 0.4707, 0.7691], ["O", 0.3098, 0.6302, 0.4662], ["O", 0.884, 0.6168, 0.8431], ["Zr", 0.8607, 0.6215, 0.3811], ["O", 0.3503, 0.3583, 0.3252], ["O", 0.8406, 0.9396, 0.2638], ["O", 0.486, 0.9212, 0.5371], ["O", 0.8718, 0.3141, 0.2583], ["Mg", 0.2081, 0.1311, 0.6247], ["Mg", 0.4385, 0.725, 0.5261], ["Mg", 0.0275, 0.7389, 0.5113], ["O", 0.058, 0.6144, 0.2637], ["O", 0.5281, 0.6264, 0.3693], ["O", 0.207, 0.9889, 0.8663], ["O", 0.5899, 0.9901, 0.6562], ["O", 0.8982, 0.942, 0.5233], ["Zr", 0.9259, 0.8999, 0.6065], ["Mg", 0.4455, 0.5665, 0.4389], ["Zr", 0.3286, 0.9842, 0.5559], ["O", 0.987, 0.1123, 0.6101], ["O", 0.776, 0.6507, 0.3166], ["O", 0.0865, 0.9555, 0.6663], ["Zr", 0.1185, 0.9749, 0.402], ["Zr", 0.5373, 0.2902, 0.44], ["O", 0.6562, 0.428, 0.5137], ["Mg", 0.2068, 0.2566, 0.7603], ["O", 0.4419, 0.7701, 0.7768], ["Zr", 0.922, 0.1379, 0.5236], ["O", 0.6231, 0.864, 0.8935], ["O", 0.3512, 0.9834, 0.2908], ["Zr", 0.8143, 0.6725, 0.7793], ["O", 0.8627, 0.3377, 0.8017], ["Mg", 0.7908, 0.8626, 0.4526], ["O", 0.2766, 0.4445, 0.7868], ["O", 0.2918, 0.7364, 0.3378], ["O", 0.5888, 0.1824, 0.7195], ["Mg", 0.1783, 0.7953, 0.2955], ["Zr", 0.3506, 0.4608, 0.6307], ["O", 0.6595, 0.4532, 0.3937], ["Zr", 0.256, 0.2197, 0.5055], ["O", 0.3994, 0.1146, 0.6245], ["O", 0.4, 0.3774, 0.4589], ["Mg", 0.9859, 0.51, 0.8423], ["O", 0.7111, 0.3697, 0.614], ["O", 0.7109, 0.8309, 0.6021], ["Zr", 0.3837, 0.6107, 0.3168], ["O", 0.5927, 0.7022, 0.4919], ["O", 0.2041, 0.4819, 0.3735], ["Mg", 0.079, 0.7925, 0.846], ["O", 0.6135, 0.6283, 0.8033], ["Mg", 0.5278, 0.3242, 0.5793], ["O", 0.5095, 0.5766, 0.2595], ["Mg", 0.944, 0.0406, 0.3282], ["O", 0.7588, 0.4884, 0.7353], ["Mg", 0.6759, 0.3116, 0.7847], ["O", 0.3064, 0.5838, 0.5777], ["Mg", 0.3367, 0.399, 0.2411], ["O", 0.7697, 0.1583, 0.5695], ["O", 0.0065, 0.481, 0.5667], ["O", 0.8194, 0.7509, 0.6873], ["O", 0.2156, 0.4741, 0.2632], ["O", 0.7739, 0.036, 0.4578], ["O", 0.2014, 0.8922, 0.4651], ["O", 0.1061, 0.587, 0.7746], ["O", 0.1741, 0.4687, 0.6711], ["O", 0.3419, 0.3106, 0.5802], ["O", 0.4477, 0.9038, 0.4155], ["O", 0.1426, 0.079, 0.3308], ["O", 0.668, 0.0052, 0.773], ["O", 0.8265, 0.8748, 0.7931], ["Mg", 0.3619, 0.1037, 0.8179], ["Zr", 0.637, 0.8273, 0.8149], ["Mg", 0.0412, 0.2493, 0.6719], ["O", 0.0109, 0.1448, 0.7437], ["Mg", 0.8259, 0.2126, 0.4068], ["Mg", 0.7293, 0.3125, 0.3101], ["Zr", 0.0481, 0.4308, 0.3124], ["O", 0.0068, 0.6192, 0.6721], ["O", 0.8845, 0.7007, 0.5761], ["O", 0.6688, 0.2215, 0.4593], ["Mg", 0.1827, 0.2864, 0.3748], ["O", 0.5469, 0.8261, 0.2985], ["Mg", 0.1455, 0.8249, 0.7102], ["O", 0.2982, 0.7656, 0.6842], ["Mg", 0.6422, 0.9557, 0.5865], ["Mg", 0.7915, 0.3406, 0.526], ["O", 0.5518, 0.1963, 0.8442], ["Mg", 0.8565, 0.1727, 0.7683], ["Mg", 0.9369, 0.4668, 0.7311], ["O", 0.8827, 0.2804, 0.6923], ["O", 0.3298, 0.9865, 0.7487], ["O", 0.029, 0.8221, 0.7708], ["Zr", 0.2363, 0.7467, 0.4194], ["Zr", 0.708, 0.209, 0.651], ["O", 0.5614, 0.3134, 0.2916], ["Zr", 0.1523, 0.623, 0.6225], ["O", 0.0864, 0.7802, 0.3685], ["O", 0.9358, 0.3117, 0.4751], ["O", 0.4579, 0.5778, 0.6979], ["Zr", 0.7026, 0.6229, 0.5308], ["Mg", 0.6826, 0.7545, 0.284], ["O", 0.3743, 0.1406, 0.3918], ["O", 0.9829, 0.2313, 0.3485], ["O", 0.4222, 0.1688, 0.512], ["Zr", 0.2735, 0.595, 0.7443], ["H", 0.2095, 0.1321, 0.2109], ["H", 0.9696, 0.5881, 0.2464], ["H", 0.8894, 0.9503, 0.2299], ["H", 0.8488, 0.2213, 0.2467], ["H", 0.6465, 0.9455, 0.9154], ["H", 0.2219, 0.6862, 0.8925], ["H", 0.5938, 0.1697, 0.8728], ["H", 0.2133, 0.0157, 0.9044]]}, "definitions": "The barrier for holes is the channel's valence edge less the insulator's, and that for electrons is the insulator's conduction edge less the channel's. By our own rule, the glass's valence edge passes over one filled level for every 20 anions, which in oxides usually puts it 0.2 to 0.7 eV under the highest, and with nitrogen can put it further. Its conduction edge passes over up to as many empty levels that are spread over fewer than ten atoms.", "run_times": ["r²SCAN and HSE06 on the channel in our DFT code, 2 runs (3 to 12 atoms): 8 to 30 s each on 16 vCPUs (AMD EPYC, Intel Xeon).", "melt, quench and vibrations of the glass with PET-MAD, 6 runs (113 atoms): 1,947 to 2,046 s each on 4 vCPUs (AMD EPYC).", "r²SCAN relaxation of the glass in our DFT code, 6 runs (113 atoms): 136 to 338 s each on 16 vCPUs (AMD EPYC, Intel Xeon).", "levels of the glass in our DFT code, once with HSE06 and twice with dielectric-dependent PBE0, 6 runs (113 atoms): 216 to 600 s each on 16 vCPUs (AMD EPYC, Intel Xeon).", "melt and quench of the film with PET-MAD, 16 runs (137 atoms): 1,889 to 3,010 s each on 4 vCPUs (AMD EPYC).", "relaxation of the sheet on the film with PET-MAD and D3, 16 runs (173 atoms): 485 to 681 s each on 4 vCPUs (AMD EPYC).", "r²SCAN+rVV10 relaxation of the stack in our DFT code, 16 runs (173 atoms): 61 to 144 s each on 16 vCPUs (AMD EPYC, Intel Xeon)."]}